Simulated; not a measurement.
{"title": "First ligand exchange, on GaN(0001), with OH on three in four of the top Ga atoms and H₂O on the rest: AlMe₃ monomer binds at O–H and loses Me as CH₄", "sort": "first ligand exchange", "process": "Steps of this sort occur in a precursor's half-cycle of atomic layer deposition. These molecules and this surface are one of many combinations that were calculated for comparison, and need not be a working process.", "equation": "O–H* + AlMe₃ → O–AlMe₂* + CH₄", "notation": "A star marks what is bound to the surface. Me is methyl. AlMe₃ arrives as a monomer. Such compounds can form dimers or chains, and the energies leave out what it takes to part those.", "surface": "GaN(0001), with OH on three in four of the top Ga atoms and H₂O on the rest", "molecules": ["AlMe₃, trimethylaluminium (TMA)", "CH₄, methane"], "series": [{"series": "on several surfaces: AlMe₃ monomer binds at X–H and loses Me as CH₄", "what_changes": "the surface", "here": "GaN(0001), with OH on three in four of the top Ga atoms and H₂O on the rest"}, {"series": "on GaN(0001), with OH on three in four of the top Ga atoms and H₂O on the rest: MMe₃ binds at O–H and loses Me as CH₄", "what_changes": "the central atom M", "here": "Al (monomer)"}], "method": {"slab": "The slab was cut from the bulk crystal, with 4 bilayers, and H on three in four of the back's N atoms, which fills its bands. The lowest 2 bilayers and those H are held. The top's arrangement is the lowest in DFT of several that annealing with the learned potential PET-MAD-S proposed. The cell has r²SCAN+rVV10's own lattice constants. The slab is undoped, so the field of the crystal's spontaneous polarisation isn't screened by carriers. For this record DFT relaxed all but the 57 held atoms of the slab's 132 (Ga₄₈N₄₈H₂₄O₁₂), in a periodic cell of 11.01 by 11.01 Å at 120° (1.05 nm²) that is 27.5 Å high.", "dft": "Plane-wave PAW DFT in our DFT code, with a cutoff of 540 eV (around which the plane waves fade out), a 2×2 mesh of k-points shifted from Γ by 0.5 and 0.5 of a step, Gaussian smearing of 0.01 eV and a dipole correction. Each gas is one molecule in a box, at the same cutoff. Structures were converged on r²SCAN+rVV10's own forces, to 0.03 eV/Å unless a doubt says otherwise, by our optimiser, in which a learned potential only chooses the next point. Each energy is then a single point with a search for lower electronic states, magnetic ones included. The values in HSE06-D3(BJ), rev-vdW-DF2, RPBE and ωB97M-V are such single points on r²SCAN+rVV10's structures, and not those methods' own minima or saddles. RPBE has no dispersion term, so can put a state that dispersion binds, as it does a large adsorbed molecule, far too high.", "search": "Paths were searched with the potential PET-MAD (PET-MAD-S 1.6, learned from r²SCAN without spin), with D3(BJ) added. From 32 choices of reacting atoms it relaxed 327 poses with the bonds half made, tried to climb from 35 of them to saddles, and drove the bonds from 20 other starts, and found 42 paths, repeats included. The choices were of these sorts: at an OH₂ bonded to one Ga, with that group's own hydrogen; at an OH bonded to one Ga, with that group's own hydrogen; at an OH₂ bonded to one Ga, with the proton of a neighbour, an OH bonded to one Ga; at an OH bonded to one Ga, with the proton of a neighbour, an OH bonded to one Ga; at an OH₂ bonded to one Ga, with the proton of a neighbour, an OH₂ bonded to one Ga; at an OH bonded to one Ga, with that group's own hydrogen, from a start that also touches an OH₂ bonded to one Ga; at an OH₂ bonded to one Ga, with that group's own hydrogen, from a start that also touches an OH bonded to one Ga. A second learned potential made 192 further searches for saddles and relaxed 200 poses of the adsorbed gas. 10 of the lowest paths were then tried in DFT. The record gives one that runs downhill from the gas if there is one, and otherwise the lowest, preferring those without side reactions. Each saddle has a negative curvature in DFT, and was followed down on both sides. A lower path, or another reaction altogether, may exist. Any barrier between the gas and the path's start wasn't searched for in DFT.", "zero_point_terms": "They are harmonic, from the vibrations of 23 atoms at and around the reacting bonds, with all the others held. Each is for r²SCAN+rVV10's own states, and needn't suit a method whose value is between others.", "warnings": "The optimiser's points go through the program's interface for dynamics, which can warn of a trajectory's energy whenever the search jumps to an unrelated structure. A real change of electronic state at a given structure shows against its single point, and is then listed as a doubt."}, "known_errors": ["This sort of step missed our check against measurements. Against 4 measured apparent activation energies, of silanes with silica's OH and of water with Al–CH₃, with zero-point terms added, r²SCAN+rVV10 was off by 0.27 eV on average (31% of their mean size), and too low in 2. On the same structures the error was 0.26 eV (30%) in HSE06-D3(BJ), 0.28 eV (33%) in rev-vdW-DF2, 0.48 eV (56%) in RPBE. Of 5 differences over 0.3 eV between those cases, r²SCAN+rVV10 had the right sign in 3, and was off by 0.45 eV (55%) on average. One reference was measured in supercritical CO₂, and one is our slope through two measured rates. No barrier of a metal precursor, or on a nitride, was checked. As a rough test of energies, one molecule's ligand exchanges in r²SCAN+rVV10 released this share of a whole cycle's measured heat, which includes the film's condensation: 72% for Al₂O₃.", "In 97 random steps of this kind, searched with one potential, a second search with twice the tries found a path more than 0.1 eV lower, or one with no barrier, in 16, where barriers averaged 0.9 eV. Three slower ones hadn't ended, and neither search can find a mechanism that wasn't among its routes.", "On our structures, mostly of non-metals, VASP's single points repeated 133 of r²SCAN+rVV10's barriers to 0.008 eV on average (1% of their mean size), and 159 reaction energies to 0.012 eV (1%). A finer k-mesh moved such values by under 0.01 eV on average (under 1%), and by 0.17 eV at most.", "Energies are electronic ones, extrapolated to no smearing, with no zero-point, thermal or entropy terms and no spin–orbit coupling. They hold for this slab and coverage, and the slab's size wasn't varied for this case."], "doubts": ["Some of these results are doubtful; see the notes after them."], "reacting_bonds": {"site_and_mechanism": "at an OH₂ bonded to one Ga, with that group's own hydrogen, from a start that also touches an OH bonded to one Ga", "bonds_to_form": ["H114–C138", "Al133–O113"], "bonds_to_break": ["O113–H114", "Al133–C138"], "pairs_that_the_search_drew_together": ["Al133–O117"]}, "outcome": "One saddle was found on the path.", "values": [{"quantity": "barrier", "definition": "The energy of the saddle less that of the adsorbed complex. The path itself starts 0.15 eV above the latter, and no barrier between those two was calculated.", "eV": {"r²SCAN+rVV10": 0.35, "HSE06-D3(BJ)": 0.42, "rev-vdW-DF2": 0.35, "RPBE": 0.38, "ωB97M-V": 0.45}, "agreement": "The slab's 4 methods with dispersion span 0.10 eV, or 29% of r²SCAN+rVV10's value.", "zero_point_term_to_add_eV": {"r²SCAN+rVV10": -0.09}}, {"quantity": "saddle's energy from the gas", "definition": "The energy of the saddle less that of the reactants apart. It's negative where the saddle lies below the gas's level.", "eV": {"r²SCAN+rVV10": -1.03, "HSE06-D3(BJ)": -0.98, "rev-vdW-DF2": -0.79, "RPBE": 0.21, "ωB97M-V": -0.84}, "agreement": "The slab's 4 methods with dispersion agree on the sign, and span 0.24 eV, or 23% of r²SCAN+rVV10's value. RPBE, without dispersion, has the opposite sign to r²SCAN+rVV10.", "zero_point_term_to_add_eV": {"r²SCAN+rVV10": -0.02}}, {"quantity": "reverse barrier", "definition": "The energy of the saddle less that of the path's end.", "eV": {"r²SCAN+rVV10": 2.04, "HSE06-D3(BJ)": 2.05, "rev-vdW-DF2": 1.98, "RPBE": 2.03, "ωB97M-V": 2.23}, "agreement": "The slab's 4 methods with dispersion span 0.25 eV, or 12% of r²SCAN+rVV10's value.", "zero_point_term_to_add_eV": {"r²SCAN+rVV10": -0.13}}, {"quantity": "adsorption energy", "definition": "The energy of the adsorbed complex less that of the reactants apart. It's negative where the gas binds. The value includes a change of the surface's own, in which O113–H119 and O120–H130 parted. Only places near the reacting sites were searched.", "eV": {"r²SCAN+rVV10": -1.38, "HSE06-D3(BJ)": -1.4, "rev-vdW-DF2": -1.14, "RPBE": -0.17, "ωB97M-V": -1.29}, "agreement": "The slab's 4 methods with dispersion agree on the sign, and span 0.26 eV, or 19% of r²SCAN+rVV10's value. RPBE, without dispersion, has the same sign as r²SCAN+rVV10.", "zero_point_term_to_add_eV": {"r²SCAN+rVV10": 0.07}}, {"quantity": "reaction energy", "definition": "The energy of the products apart less that of the reactants apart. It's negative where the step releases energy. The surface after was relaxed from this path's end, and may not be in its lowest form.", "eV": {"r²SCAN+rVV10": -2.88, "HSE06-D3(BJ)": -2.85, "rev-vdW-DF2": -2.61, "RPBE": -1.93, "ωB97M-V": -2.87}, "agreement": "The slab's 4 methods with dispersion agree on the sign, and span 0.27 eV, or 9% of r²SCAN+rVV10's value. RPBE, without dispersion, has the same sign as r²SCAN+rVV10.", "zero_point_term_to_add_eV": {"r²SCAN+rVV10": 0.06}}, {"quantity": "reaction energy to the lowest product found", "definition": "The same equation's energy, to the lowest product of a separate search over sites and conformers, which a learned potential proposed and DFT relaxed. No path to that product was calculated. This case's series take this value. Its route or site, before it relaxed: at an OH₂ bonded to one Ga, with that group's own hydrogen. In it O113 is bonded to H119, Al133 and Ga88; Al133 is bonded to O113, O131, C142 and C138.", "eV": {"r²SCAN+rVV10": -3.0, "HSE06-D3(BJ)": -2.97, "rev-vdW-DF2": -2.74, "RPBE": -2.05, "ωB97M-V": -2.97}, "agreement": "The slab's 4 methods with dispersion agree on the sign, and span 0.26 eV, or 9% of r²SCAN+rVV10's value. RPBE, without dispersion, has the same sign as r²SCAN+rVV10."}, {"quantity": "reaction energy before anything leaves", "definition": "The energy of the path's end less that of the reactants apart.", "eV": {"r²SCAN+rVV10": -3.07, "HSE06-D3(BJ)": -3.03, "rev-vdW-DF2": -2.77, "RPBE": -1.82, "ωB97M-V": -3.07}, "agreement": "The slab's 4 methods with dispersion agree on the sign, and span 0.30 eV, or 10% of r²SCAN+rVV10's value. RPBE, without dispersion, has the same sign as r²SCAN+rVV10.", "zero_point_term_to_add_eV": {"r²SCAN+rVV10": 0.1}}, {"quantity": "desorption energy of what leaves", "definition": "The energy of the products apart less that of the path's end. It includes the surface's relaxation afterwards, and no barrier to it was searched for.", "eV": {"r²SCAN+rVV10": 0.19, "HSE06-D3(BJ)": 0.18, "rev-vdW-DF2": 0.16, "RPBE": -0.11, "ωB97M-V": 0.19}, "agreement": "The slab's 4 methods with dispersion agree on the sign, and span 0.03 eV, or 16% of r²SCAN+rVV10's value. RPBE, without dispersion, has the opposite sign to r²SCAN+rVV10.", "zero_point_term_to_add_eV": {"r²SCAN+rVV10": -0.04}}], "rate_constants": {"about": "log₁₀ of rates in s⁻¹ over one saddle at one site, by harmonic transition-state theory. Each takes its method's energies, and r²SCAN+rVV10's quantum vibrations of the atoms that the zero-point terms cover, with those under 50 cm⁻¹ raised to that. The spread is that of the methods with dispersion. It isn't the whole error, since tunnelling, other paths, anharmonic motion and the other atoms' entropy are left out. None is given where a barrier is too low for the theory, or from a molecule that the method binds by under 3kT. They haven't been checked against measurements, and aren't rates of growth or etching.", "tables": [{"of": "From the adsorbed complex over the saddle. The molecule can desorb instead, so this doesn't rank gases by how readily they react.", "rates": [{"celsius": 100, "log10_per_second": {"r²SCAN+rVV10": 9.2, "HSE06-D3(BJ)": 8.4, "rev-vdW-DF2": 9.2, "RPBE": 8.9, "ωB97M-V": 7.9}, "spread_in_decades": 1.3}, {"celsius": 200, "log10_per_second": {"r²SCAN+rVV10": 10.0, "HSE06-D3(BJ)": 9.3, "rev-vdW-DF2": 10.0, "RPBE": null, "ωB97M-V": 8.9}, "spread_in_decades": 1.1}, {"celsius": 300, "log10_per_second": {"r²SCAN+rVV10": 10.5, "HSE06-D3(BJ)": 10.0, "rev-vdW-DF2": 10.5, "RPBE": null, "ωB97M-V": 9.6}, "spread_in_decades": 0.9}, {"celsius": 400, "log10_per_second": {"r²SCAN+rVV10": 10.9, "HSE06-D3(BJ)": 10.4, "rev-vdW-DF2": 10.9, "RPBE": null, "ωB97M-V": 10.1}, "spread_in_decades": 0.8}]}, {"of": "Backwards from the path's end over the saddle. The molecule can desorb instead, so this doesn't rank gases by how readily they react.", "rates": [{"celsius": 100, "log10_per_second": {"r²SCAN+rVV10": -14.0, "HSE06-D3(BJ)": -14.0, "rev-vdW-DF2": -13.1, "RPBE": null, "ωB97M-V": -16.5}, "spread_in_decades": 3.4}, {"celsius": 200, "log10_per_second": {"r²SCAN+rVV10": -8.5, "HSE06-D3(BJ)": -8.6, "rev-vdW-DF2": null, "RPBE": null, "ωB97M-V": -10.5}}, {"celsius": 300, "log10_per_second": {"r²SCAN+rVV10": -5.0, "HSE06-D3(BJ)": null, "rev-vdW-DF2": null, "RPBE": null, "ωB97M-V": -6.6}}]}]}, "states": {"about": "All of these are r²SCAN+rVV10's, unless a key names another method. An atom's number is its place in the cell, and a bonded neighbour is any atom within about 1.3 times the sum of the covalent radii, which at a saddle can be a mere contact. Energies count from the surface before the step, with any arriving gas far away. An imaginary wavenumber is from DFT's curvature along a direction that the optimiser's model gave, so its size is a lower limit. Stiff vibrations are the harmonic ones above 1300 cm⁻¹, of the atoms around the reacting bonds alone. A slab's gap and edges are those of the whole thin slab at its k-points, surface states and underside included, so they aren't the material's own. Those points omit Γ, so they can overstate even the slab's gap, and serve only to compare states. Where a molecule has no bound empty level, its LUMO is a state of its box. The dipole is the whole cell's, and is positive where its positive end is on top.", "in_order": [{"state": "the surface before the step", "is": "a minimum", "lengths_Å": {"O113–H114": 0.99}, "stiff_vibrations_per_cm": [1587, 2693, 2865, 3314, 3675], "bonded_neighbours_Å": {"O113": "H114 0.99, H119 1.02, Ga88 1.95", "H114": "O113 0.99", "O117": "H118 0.97, Ga90 1.85"}, "bader_charges_e": {"O113": -1.27, "H114": 0.66, "O117": -1.26}, "gap_eV": {"r²SCAN+rVV10": 3.03, "HSE06-D3(BJ)": 3.76}, "band_edges_from_the_vacuum_eV": {"r²SCAN+rVV10": {"highest_filled": -6.6, "lowest_empty": -3.56}, "HSE06-D3(BJ)": {"highest_filled": -7.2, "lowest_empty": -3.44}}, "dipole_e_Å": -1.27}, {"state": "the arriving gas", "is": "a molecule of AlC₃H₉", "lengths_Å": {"Al133–C138": 1.95}, "bonded_neighbours_Å": {"Al133": "C134 1.95, C138 1.95, C142 1.95", "C138": "H139 1.09, H140 1.09, H141 1.10, Al133 1.95"}, "bader_charges_e": {"Al133": 2.35, "C138": -0.75}, "homo_lumo_gap_eV": {"r²SCAN+rVV10": 5.74, "HSE06-D3(BJ)": 6.39}}, {"state": "the adsorbed complex", "is": "a minimum off the path, the lowest that was found with the gas whole, which may lie at another site", "energy_eV": -1.38, "lengths_Å": {"Al133–C138": 1.99, "Al133–O115": 1.94, "Al133–H116": 2.32}, "bonded_neighbours_Å": {"O115": "H116 0.99, Ga89 1.88, Al133 1.94", "H116": "O115 0.99", "Al133": "O115 1.94, C134 1.98, C138 1.99, C142 1.99", "C138": "H140 1.10, H139 1.10, H141 1.10, Al133 1.99"}, "bader_charges_e": {"O115": -1.41, "H116": 0.63, "Al133": 2.43, "C138": -0.68, "sum over the atoms from the gas": 0.05}, "gap_eV": {"r²SCAN+rVV10": 1.82, "HSE06-D3(BJ)": 2.53}, "dipole_e_Å": -1.74, "other_bonds_since_the_reactants": "O115–Al133, O117–H119 and O129–H130 formed, and O113–H119 and O120–H130 parted"}, {"state": "the path's start", "is": "a minimum", "energy_eV": -1.23, "lengths_Å": {"H114–C138": 1.96, "Al133–O113": 3.73, "O113–H114": 0.98, "Al133–C138": 2.0, "Al133–O117": 1.92}}, {"state": "the saddle", "is": "a saddle", "energy_eV": -1.03, "lengths_Å": {"H114–C138": 1.4, "Al133–O113": 3.26, "O113–H114": 1.21, "Al133–C138": 2.13, "Al133–O117": 1.87}, "angles_deg": {"O113–H114–C138": 154, "Al133–C138–H114": 76, "H114–O113–Al133": 27, "C138–Al133–O113": 51}, "imaginary_wavenumber_per_cm": 875, "bonded_neighbours_Å": {"O113": "H119 0.99, H114 1.21, Ga88 1.86", "H114": "O113 1.21, C138 1.40", "O117": "H118 1.00, Al133 1.87, Ga90 1.91", "Al133": "O117 1.87, C142 1.96, C134 1.97, C138 2.13", "C138": "H139 1.09, H141 1.09, H140 1.10, H114 1.40, Al133 2.13"}, "bader_charges_e": {"O113": -1.27, "H114": 0.5, "O117": -1.43, "Al133": 2.44, "C138": -0.64}, "gap_eV": {"r²SCAN+rVV10": 2.62, "HSE06-D3(BJ)": 3.36}, "dipole_e_Å": -1.37}, {"state": "the path's end", "is": "a minimum", "energy_eV": -3.07, "lengths_Å": {"H114–C138": 1.09, "Al133–O113": 1.87, "O113–H114": 3.12, "Al133–C138": 3.85, "Al133–O117": 1.89}, "bonded_neighbours_Å": {"O113": "H119 1.00, Al133 1.87, Ga88 1.90", "H114": "C138 1.09", "O117": "H118 0.99, Al133 1.89, Ga90 1.91", "Al133": "O113 1.87, O117 1.89, C142 1.97, C134 1.97", "C138": "H140 1.09, H114 1.09, H141 1.09, H139 1.09"}, "bader_charges_e": {"O113": -1.42, "H114": 0.01, "O117": -1.41, "Al133": 2.46, "C138": -0.01}, "gap_eV": {"r²SCAN+rVV10": 2.3, "HSE06-D3(BJ)": 3.02}, "dipole_e_Å": -1.48}, {"state": "the surface after the step", "is": "a minimum", "lengths_Å": {"Al133–O113": 1.87, "Al133–O117": 1.89}, "bonded_neighbours_Å": {"O113": "H119 1.00, Al133 1.87, Ga88 1.91", "O117": "H118 0.99, Al133 1.89, Ga90 1.91", "Al133": "O113 1.87, O117 1.89, C142 1.96, C134 1.97"}, "bader_charges_e": {"O113": -1.42, "O117": -1.42, "Al133": 2.46}, "gap_eV": {"r²SCAN+rVV10": 2.25, "HSE06-D3(BJ)": 2.98}, "band_edges_from_the_vacuum_eV": {"r²SCAN+rVV10": {"highest_filled": -6.27, "lowest_empty": -4.01}, "HSE06-D3(BJ)": {"highest_filled": -6.88, "lowest_empty": -3.89}}, "dipole_e_Å": -1.53}, {"state": "the leaving gas", "is": "a molecule of CH₄", "lengths_Å": {"H114–C138": 1.09}, "bonded_neighbours_Å": {"H114": "C138 1.09", "C138": "H141 1.09, H114 1.09, H139 1.09, H140 1.09"}, "bader_charges_e": {"H114": 0.0, "C138": 0.02}, "homo_lumo_gap_eV": {"r²SCAN+rVV10": 9.74, "HSE06-D3(BJ)": 10.18}}]}, "structures": {"about": "Positions in Å of the reacting groups and the atoms that hold them, with the vacuum along +z. The slab is periodic in its plane, so two bonded atoms may be printed a cell apart. The minima and saddles are r²SCAN+rVV10's.", "the path's start": "Ga88 1.81 3.16 15.32; Ga90 4.58 1.57 15.42; O113 1.49 2.99 17.19; H114 2.16 2.76 17.88; O117 4.51 1.36 17.29; H118 4.47 0.37 17.42; H119 0.59 2.49 17.36; Al133 4.48 1.89 19.14; C134 6.13 2.85 19.69; H135 7.08 2.31 19.55; H136 6.02 2.91 20.78; H137 6.26 3.88 19.36; C138 2.93 3.04 19.66; H139 2.82 4.07 19.29; H140 3.25 3.17 20.70; H141 1.93 2.60 19.75; C142 4.35 0.12 20.00; H143 3.45 -0.45 19.73; H144 5.21 -0.54 19.81; H145 4.30 0.25 21.09", "the saddle": "Ga88 1.81 3.16 15.36; Ga90 4.57 1.58 15.40; O113 1.71 2.94 17.20; H114 2.42 2.99 18.19; O117 4.44 1.34 17.28; H118 4.43 0.35 17.40; H119 0.86 2.47 17.43; Al133 4.21 1.92 19.04; C134 5.88 2.73 19.70; H135 6.77 2.11 19.53; H136 5.79 2.79 20.80; H137 6.10 3.75 19.37; C138 2.75 3.40 19.49; H139 2.81 4.46 19.27; H140 3.36 3.27 20.40; H141 1.73 3.16 19.83; C142 3.54 0.35 19.99; H143 2.51 0.11 19.71; H144 4.14 -0.55 19.83; H145 3.53 0.53 21.07", "the path's end": "Ga88 1.83 3.15 15.39; Ga90 4.56 1.58 15.38; O113 1.82 2.82 17.27; H114 -0.18 2.71 19.66; O117 4.33 1.47 17.28; H118 4.44 0.51 17.50; H119 0.91 2.44 17.45; Al133 3.09 2.22 18.49; C134 3.83 3.73 19.52; H135 4.90 3.88 19.41; H136 3.64 3.51 20.57; H137 3.36 4.70 19.32; C138 -0.05 3.67 20.18; H139 0.77 4.23 19.72; H140 0.18 3.49 21.22; H141 -0.97 4.25 20.11; C142 2.50 0.78 19.69; H143 1.43 0.60 19.65; H144 2.98 -0.19 19.48; H145 2.75 1.02 20.72"}, "notes_on_the_results": {"doubts": ["By the adsorbed complex, O113–H119 and O120–H130 parted too. The equation doesn't show that, and the energies include it."]}, "run_times": ["search for the step's paths with the learned potential PET-MAD and D3(BJ) (145 atoms): 11,333 s on 16 vCPUs (AMD EPYC).", "first guesses at the step's saddles with the learned potential PET-MAD and D3(BJ) (145 atoms): 552 s on 16 vCPUs (AMD EPYC).", "searches for saddles and their ends with a learned potential, and not DFT, 3 runs (145 atoms): 46 to 242 s each on one shared H100.", "turning groups about their bonds, with no energies: 3 s on 4 vCPUs (AMD EPYC).", "relaxations with a learned potential, and not DFT, 2 runs (140 to 145 atoms): 29 to 43 s each on one shared H100.", "checks of the proposed structures with the learned potential PET-MAD and D3(BJ), 2 runs (145 atoms): 63 to 480 s each on 8 vCPUs (AMD EPYC).", "r²SCAN+rVV10 relaxation in our DFT code, with the learned potential PET-MAD choosing the steps, 10 runs (132 to 145 atoms): 91 to 267 s each on 16 vCPUs (AMD EPYC, Intel Xeon).", "r²SCAN+rVV10 single point in our DFT code, with a search for lower electronic states, 13 runs (132 to 145 atoms): 119 to 466 s each on 16 vCPUs (AMD EPYC, AMD EPYC 9755, Intel Xeon, Intel Xeon 6975P-C).", "r²SCAN+rVV10 relaxation of a molecule in our DFT code, with the learned potential PET-MAD choosing the steps, 3 runs (5 to 13 atoms): 16 to 32 s each on 8 vCPUs (AMD EPYC, Intel Xeon).", "r²SCAN+rVV10 single point of a molecule in our DFT code, with a search for lower electronic states, 3 runs (5 to 13 atoms): 18 to 34 s each on 8 vCPUs (AMD EPYC).", "r²SCAN+rVV10 search for saddles and their ends in our DFT code, with the learned potential PET-MAD choosing the steps (145 atoms): 3,708 s on 16 vCPUs (AMD EPYC).", "search for the lowest product with the learned potential PET-MAD and D3(BJ) (145 atoms): 808 s on 16 vCPUs (AMD EPYC).", "relaxations with the learned potential PET-MAD and D3(BJ) (140 atoms): 203 s on 16 vCPUs (AMD EPYC).", "rev-vdW-DF2 single point in our DFT code, with a search for lower electronic states, 2 runs (132 to 140 atoms): 104 to 122 s each on 16 vCPUs (AMD EPYC).", "RPBE single point in our DFT code, with a search for lower electronic states, 2 runs (132 to 140 atoms): 96 to 122 s each on 16 vCPUs (AMD EPYC).", "HSE06-D3(BJ) single point in our DFT code, with a search for lower electronic states (140 atoms): 29 s on one H100.", "ωB97M-V single point in our DFT code, with a search for lower electronic states (140 atoms): 63 s on one H100.", "rev-vdW-DF2 single point of a molecule in our DFT code, with a search for lower electronic states, 2 runs (5 to 13 atoms): 18 to 19 s each on 8 vCPUs (AMD EPYC).", "RPBE single point of a molecule in our DFT code, with a search for lower electronic states, 2 runs (5 to 13 atoms): 9 to 10 s each on 8 vCPUs (AMD EPYC).", "HSE06-D3(BJ) single point of a molecule in our DFT code, with a search for lower electronic states, 2 runs (5 to 13 atoms): 17 to 23 s each on 8 vCPUs (AMD EPYC).", "ωB97M-V single point of a molecule in our DFT code, with a search for lower electronic states, 2 runs (5 to 13 atoms): 50 to 65 s each on 8 vCPUs (AMD EPYC).", "HSE06-D3(BJ) single point in our DFT code, with a search for lower electronic states (132 atoms): 22 s on one H200.", "ωB97M-V single point in our DFT code, with a search for lower electronic states (132 atoms): 54 s on one H200.", "rev-vdW-DF2 single points on 4 structures in our DFT code, with a search for lower electronic states (145 atoms): 788 s on 16 vCPUs (Intel Xeon).", "RPBE single points on 4 structures in our DFT code, with a search for lower electronic states (145 atoms): 502 s on 16 vCPUs (Intel Xeon).", "HSE06-D3(BJ) single points on 4 structures in our DFT code, with a search for lower electronic states (145 atoms): 115 s on one H100.", "ωB97M-V single points on 4 structures in our DFT code, with a search for lower electronic states (145 atoms): 254 s on one H100.", "r²SCAN+rVV10 force constants by finite differences in our DFT code, 5 runs (132 to 145 atoms): 802 to 1,871 s each on 16 vCPUs (AMD EPYC).", "r²SCAN+rVV10 force constants by finite differences in our DFT code, 2 runs (5 to 13 atoms): 90 to 294 s each on 8 vCPUs (AMD EPYC)."]}